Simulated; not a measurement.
{"series": "Responses to fields and strains: GaN with 2 X on cation sites and 1 Ta on cation sites, in a cell of 48 formula units, stress-free", "what_changes": "the element X", "about": "These values are gathered from the members' own records, and the series may have further members that aren't given here. A pair of members is compared in the methods that have both. The methods disagree on it if two put it in opposite orders, each by more than any stated margin, and it's otherwise too close to tell if one is within that margin. Signs are counted likewise. A percentage is null where the mean size is within the margin. Agreement between methods doesn't show that they're right.", "quantities": [{"quantity": "the wurtzite phase's static permittivity along c", "methods_and_checks": ["DFT, for one domain at 0 K, from structures that the learned potential PET-MAD proposed. Each functional has its own relaxations. Against measurements, the static permittivity of stress-free cells in r²SCAN+rVV10 had errors of +0 to +1% (2 values) in GaN."], "members": [{"member": "Mg", "r²SCAN+rVV10": 10.88, "r²SCAN": 10.98, "PBEsol": 11.58, "LDA": 11.11, "HSE06": 10.64}, {"member": "Ca", "r²SCAN+rVV10": 11.09, "r²SCAN": 11.18, "PBEsol": 11.79, "LDA": 11.32, "HSE06": 10.81}, {"member": "Zn", "r²SCAN+rVV10": 11.02, "r²SCAN": 11.12, "PBEsol": 11.73, "LDA": 11.23, "HSE06": 10.76}], "agreement": {"margin": 0.05, "all methods": {"on_each_member's_sign": {"agree": 3, "disagree": 0}, "on_each_pair's_order": {"agree": 2, "disagree": 0, "too_close_to_tell": 1}}, "r²SCAN against r²SCAN+rVV10": {"on_each_member's_sign": {"agree": 3, "disagree": 0}, "on_each_pair's_order": {"agree": 3, "disagree": 0}, "mean_difference": 0.0967, "mean_absolute_difference_as_percent_of_the_mean_size": 0.9, "mean_absolute_difference_in_changes_between_members_as_percent_of_their_mean_size": 4.8}, "PBEsol against r²SCAN+rVV10": {"on_each_member's_sign": {"agree": 3, "disagree": 0}, "on_each_pair's_order": {"agree": 3, "disagree": 0}, "mean_difference": 0.703, "mean_absolute_difference_as_percent_of_the_mean_size": 6.4, "mean_absolute_difference_in_changes_between_members_as_percent_of_their_mean_size": 4.8}, "LDA against r²SCAN+rVV10": {"on_each_member's_sign": {"agree": 3, "disagree": 0}, "on_each_pair's_order": {"agree": 3, "disagree": 0}, "mean_difference": 0.223, "mean_absolute_difference_as_percent_of_the_mean_size": 2.0, "mean_absolute_difference_in_changes_between_members_as_percent_of_their_mean_size": 9.5}, "HSE06 against r²SCAN+rVV10": {"on_each_member's_sign": {"agree": 3, "disagree": 0}, "on_each_pair's_order": {"agree": 2, "disagree": 0, "too_close_to_tell": 1}, "mean_difference": -0.26, "mean_absolute_difference_as_percent_of_the_mean_size": 2.4, "mean_absolute_difference_in_changes_between_members_as_percent_of_their_mean_size": 19.0}}}, {"quantity": "the wurtzite phase's e33, in C/m²", "methods_and_checks": ["DFT, for one domain at 0 K, from structures that the learned potential PET-MAD proposed. Each functional has its own relaxations. This quantity wasn't checked against measurements in GaN."], "members": [{"member": "Mg", "r²SCAN+rVV10": 0.86, "r²SCAN": 0.79, "PBEsol": 0.82, "LDA": 0.89, "HSE06": 0.83}, {"member": "Ca", "r²SCAN+rVV10": 0.87, "r²SCAN": 0.8, "PBEsol": 0.83, "LDA": 0.9, "HSE06": 0.84}, {"member": "Zn", "r²SCAN+rVV10": 0.82, "r²SCAN": 0.75, "PBEsol": 0.78, "LDA": 0.85, "HSE06": 0.79}], "agreement": {"margin": 0.015, "all methods": {"on_each_member's_sign": {"agree": 3, "disagree": 0}, "on_each_pair's_order": {"agree": 2, "disagree": 0, "too_close_to_tell": 1}}, "r²SCAN against r²SCAN+rVV10": {"on_each_member's_sign": {"agree": 3, "disagree": 0}, "on_each_pair's_order": {"agree": 2, "disagree": 0, "too_close_to_tell": 1}, "mean_difference": -0.07, "mean_absolute_difference_as_percent_of_the_mean_size": 8.2, "mean_absolute_difference_in_changes_between_members_as_percent_of_their_mean_size": 0.0}, "PBEsol against r²SCAN+rVV10": {"on_each_member's_sign": {"agree": 3, "disagree": 0}, "on_each_pair's_order": {"agree": 2, "disagree": 0, "too_close_to_tell": 1}, "mean_difference": -0.04, "mean_absolute_difference_as_percent_of_the_mean_size": 4.7, "mean_absolute_difference_in_changes_between_members_as_percent_of_their_mean_size": 0.0}, "LDA against r²SCAN+rVV10": {"on_each_member's_sign": {"agree": 3, "disagree": 0}, "on_each_pair's_order": {"agree": 2, "disagree": 0, "too_close_to_tell": 1}, "mean_difference": 0.03, "mean_absolute_difference_as_percent_of_the_mean_size": 3.5, "mean_absolute_difference_in_changes_between_members_as_percent_of_their_mean_size": 0.0}, "HSE06 against r²SCAN+rVV10": {"on_each_member's_sign": {"agree": 3, "disagree": 0}, "on_each_pair's_order": {"agree": 2, "disagree": 0, "too_close_to_tell": 1}, "mean_difference": -0.03, "mean_absolute_difference_as_percent_of_the_mean_size": 3.5, "mean_absolute_difference_in_changes_between_members_as_percent_of_their_mean_size": 0.0}}}, {"quantity": "the wurtzite phase's d33 with its plane clamped, in pm/V", "methods_and_checks": ["DFT, for one domain at 0 K, from structures that the learned potential PET-MAD proposed. Each functional has its own relaxations. This quantity wasn't checked against measurements in GaN."], "members": [{"member": "Mg", "r²SCAN+rVV10": 2.28, "r²SCAN": 2.12, "PBEsol": 2.31, "LDA": 2.33, "HSE06": 2.22}, {"member": "Ca", "r²SCAN+rVV10": 2.43, "r²SCAN": 2.27, "PBEsol": 2.46, "LDA": 2.49, "HSE06": 2.37}, {"member": "Zn", "r²SCAN+rVV10": 2.13, "r²SCAN": 1.98, "PBEsol": 2.15, "LDA": 2.18, "HSE06": 2.08}], "agreement": {"margin": 0.05, "all methods": {"on_each_member's_sign": {"agree": 3, "disagree": 0}, "on_each_pair's_order": {"agree": 3, "disagree": 0}}, "r²SCAN against r²SCAN+rVV10": {"on_each_member's_sign": {"agree": 3, "disagree": 0}, "on_each_pair's_order": {"agree": 3, "disagree": 0}, "mean_difference": -0.157, "mean_absolute_difference_as_percent_of_the_mean_size": 6.9, "mean_absolute_difference_in_changes_between_members_as_percent_of_their_mean_size": 3.3}, "PBEsol against r²SCAN+rVV10": {"on_each_member's_sign": {"agree": 3, "disagree": 0}, "on_each_pair's_order": {"agree": 3, "disagree": 0}, "mean_difference": 0.0267, "mean_absolute_difference_as_percent_of_the_mean_size": 1.2, "mean_absolute_difference_in_changes_between_members_as_percent_of_their_mean_size": 3.3}, "LDA against r²SCAN+rVV10": {"on_each_member's_sign": {"agree": 3, "disagree": 0}, "on_each_pair's_order": {"agree": 3, "disagree": 0}, "mean_difference": 0.0533, "mean_absolute_difference_as_percent_of_the_mean_size": 2.3, "mean_absolute_difference_in_changes_between_members_as_percent_of_their_mean_size": 3.3}, "HSE06 against r²SCAN+rVV10": {"on_each_member's_sign": {"agree": 3, "disagree": 0}, "on_each_pair's_order": {"agree": 3, "disagree": 0}, "mean_difference": -0.0567, "mean_absolute_difference_as_percent_of_the_mean_size": 2.5, "mean_absolute_difference_in_changes_between_members_as_percent_of_their_mean_size": 3.3}}}, {"quantity": "the wurtzite phase's thickness coupling kt², in %", "methods_and_checks": ["DFT, for one domain at 0 K, from structures that the learned potential PET-MAD proposed. Each functional has its own relaxations. This quantity wasn't checked against measurements in GaN."], "members": [{"member": "Mg", "r²SCAN+rVV10": 2.0, "r²SCAN": 1.7, "PBEsol": 1.8, "LDA": 2.1, "HSE06": 1.9}, {"member": "Ca", "r²SCAN+rVV10": 2.1, "r²SCAN": 1.8, "PBEsol": 1.9, "LDA": 2.2, "HSE06": 2.0}, {"member": "Zn", "r²SCAN+rVV10": 1.8, "r²SCAN": 1.5, "PBEsol": 1.6, "LDA": 1.8, "HSE06": 1.7}], "agreement": {"margin": 0.15, "all methods": {"on_each_member's_sign": {"agree": 3, "disagree": 0}, "on_each_pair's_order": {"agree": 2, "disagree": 0, "too_close_to_tell": 1}}, "r²SCAN against r²SCAN+rVV10": {"on_each_member's_sign": {"agree": 3, "disagree": 0}, "on_each_pair's_order": {"agree": 2, "disagree": 0, "too_close_to_tell": 1}, "mean_difference": -0.3, "mean_absolute_difference_as_percent_of_the_mean_size": 15.3, "mean_absolute_difference_in_changes_between_members_as_percent_of_their_mean_size": 0.0}, "PBEsol against r²SCAN+rVV10": {"on_each_member's_sign": {"agree": 3, "disagree": 0}, "on_each_pair's_order": {"agree": 2, "disagree": 0, "too_close_to_tell": 1}, "mean_difference": -0.2, "mean_absolute_difference_as_percent_of_the_mean_size": 10.2, "mean_absolute_difference_in_changes_between_members_as_percent_of_their_mean_size": 0.0}, "LDA against r²SCAN+rVV10": {"on_each_member's_sign": {"agree": 3, "disagree": 0}, "on_each_pair's_order": {"agree": 2, "disagree": 0, "too_close_to_tell": 1}, "mean_difference": 0.0667, "mean_absolute_difference_as_percent_of_the_mean_size": 3.4, "mean_absolute_difference_in_changes_between_members_as_percent_of_their_mean_size": 33.3}, "HSE06 against r²SCAN+rVV10": {"on_each_member's_sign": {"agree": 3, "disagree": 0}, "on_each_pair's_order": {"agree": 2, "disagree": 0, "too_close_to_tell": 1}, "mean_difference": -0.1, "mean_absolute_difference_as_percent_of_the_mean_size": 5.1, "mean_absolute_difference_in_changes_between_members_as_percent_of_their_mean_size": 0.0}}}, {"quantity": "the wurtzite phase's C33, in GPa", "methods_and_checks": ["DFT, for one domain at 0 K, from structures that the learned potential PET-MAD proposed. Each functional has its own relaxations. Against measurements, the stiffness of stress-free cells in r²SCAN+rVV10 had errors of −2 to +5% (5 values) in GaN."], "members": [{"member": "Mg", "r²SCAN+rVV10": 377.0, "r²SCAN": 373.0, "PBEsol": 356.0, "LDA": 381.0, "HSE06": 375.0}, {"member": "Ca", "r²SCAN+rVV10": 356.0, "r²SCAN": 352.0, "PBEsol": 336.0, "LDA": 359.0, "HSE06": 355.0}, {"member": "Zn", "r²SCAN+rVV10": 385.0, "r²SCAN": 380.0, "PBEsol": 364.0, "LDA": 389.0, "HSE06": 381.0}], "agreement": {"margin": 1.5, "all methods": {"on_each_member's_sign": {"agree": 3, "disagree": 0}, "on_each_pair's_order": {"agree": 3, "disagree": 0}}, "r²SCAN against r²SCAN+rVV10": {"on_each_member's_sign": {"agree": 3, "disagree": 0}, "on_each_pair's_order": {"agree": 3, "disagree": 0}, "mean_difference": -4.33, "mean_absolute_difference_as_percent_of_the_mean_size": 1.2, "mean_absolute_difference_in_changes_between_members_as_percent_of_their_mean_size": 3.4}, "PBEsol against r²SCAN+rVV10": {"on_each_member's_sign": {"agree": 3, "disagree": 0}, "on_each_pair's_order": {"agree": 3, "disagree": 0}, "mean_difference": -20.7, "mean_absolute_difference_as_percent_of_the_mean_size": 5.5, "mean_absolute_difference_in_changes_between_members_as_percent_of_their_mean_size": 3.4}, "LDA against r²SCAN+rVV10": {"on_each_member's_sign": {"agree": 3, "disagree": 0}, "on_each_pair's_order": {"agree": 3, "disagree": 0}, "mean_difference": 3.67, "mean_absolute_difference_as_percent_of_the_mean_size": 1.0, "mean_absolute_difference_in_changes_between_members_as_percent_of_their_mean_size": 3.4}, "HSE06 against r²SCAN+rVV10": {"on_each_member's_sign": {"agree": 3, "disagree": 0}, "on_each_pair's_order": {"agree": 3, "disagree": 0}, "mean_difference": -2.33, "mean_absolute_difference_as_percent_of_the_mean_size": 0.6, "mean_absolute_difference_in_changes_between_members_as_percent_of_their_mean_size": 10.3}}}]}